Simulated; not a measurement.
{"formula": "La3IrIn3Sn2", "space_group": "P-62m", "property": "relaxed structure and formation energy", "method": {"name": "r²SCAN", "program": "dft", "known_error": "On alloys and other crystals with few anions or none in our tests, it missed measured formation enthalpies by 0.05 eV per atom and volumes by 1.5% on average. Its competing phases and elements may have used one too. Put on one zero, their energies agreed within 0.13 meV per atom in nine of ten, but about one magnetic run in fifty ended in another state."}, "notes": ["A learned potential took the relaxation's first steps, and DFT finished it. No distortion of lower symmetry was looked for, except any that an order of spins or orbitals brings, so the crystal may be unstable against one.", "The values with spin–orbit coupling rest on a further run, with no atom moved. All the others leave it out.", "The hull is built from a list of measured and predicted phases of these elements, in the same method. Most of those were relaxed by a learned potential and then loosely by DFT, which in a few left the potential's cell as it was.", "In our tests the cohesive energies of 22 transition metals missed by 0.4 eV per atom on average, and a compound carries its elements' errors in proportion.", "The states at the Fermi level are averaged over about 0.1 eV.", "Our list of phases has no other structure of this formula, so none was compared.", "r²SCAN puts grey tin, the reference for Sn, about 0.1 eV per atom too far below white tin, the metal (against the real difference in Mehl et al., arXiv:2010.07168). So a metal's formation energy can be about 0.1 eV too high for each Sn atom, as our fit to measured intermetallics also finds, with a wide scatter. That changes its energy above the hull only where elemental Sn is a competing phase."], "values": {"formation_energy_eV_per_atom": -0.811, "energy_above_hull_meV_per_atom": 0, "cohesive_energy_eV_per_atom": 4.44, "band_gap_eV": 0.0, "states_at_fermi_level_per_eV_per_atom": 0.26, "unenhanced_sommerfeld_coefficient_mJ_per_K2_per_mol_of_atoms": 0.62, "density_g_per_cm3": 8.19, "volume_Å3_per_atom": 26.82, "magnetic_order": "none", "formation_energy_with_spin_orbit_eV_per_atom": -0.814, "band_gap_with_spin_orbit_eV": 0.0, "states_at_fermi_level_with_spin_orbit_per_eV_per_atom": 0.27, "dimensions_of_bonding": 3, "is_polar": false, "nearest_neighbours_Å": {"Ir–In": 2.91, "La–Ir": 3.02, "In–Sn": 3.08}, "neighbours": {"La": "1 Ir at 3.02 Å, 4 Sn at 3.33 Å and 6 In (4 at 3.50 and 2 at 3.77 Å)", "Ir": "6 In at 2.91 Å and 3 La at 3.02 Å", "In": "2 Ir at 2.91 Å, 2 In at 3.07 Å, 2 Sn at 3.08 Å and 6 La (4 at 3.50 and 2 at 3.77 Å)", "Sn": "3 In at 3.08 Å and 6 La at 3.33 Å"}, "lowest_mixture_of_other_formulas": [{"formula": "La6In5Sn5", "space_group": "Amm2", "share_of_atoms": 0.593, "formation_energy_eV_per_atom": -0.812, "structure_is_from": "our own calculations"}, {"formula": "LaIrIn2", "space_group": "Cmcm", "share_of_atoms": 0.296, "formation_energy_eV_per_atom": -0.701, "structure_is_from": "the Materials Project"}, {"formula": "LaIrSn", "space_group": "P-62m", "share_of_atoms": 0.111, "formation_energy_eV_per_atom": -0.883, "structure_is_from": "the Materials Project"}], "energy_above_that_mixture_meV_per_atom": -24}, "structure": {"cell": {"a": 7.777, "c": 4.609}, "sites": [["La", "3f", 0.389, 0, 0], ["Ir", "1a", 0, 0, 0], ["In", "3g", 0.7718, 0, 0.5], ["Sn", "2d", "1/3", "2/3", 0.5]], "relaxed_in": "r²SCAN", "before_relaxation": {"source": "a guess, made by putting other elements into another crystal's structure, and relaxing or resizing it with learned potentials", "space_group": "P-62m", "cell": {"a": 7.783, "c": 4.626}, "sites": [["La", "3f", 0.3874, 0, 0], ["Ir", "1a", 0, 0, 0], ["In", "3g", 0.7714, 0, 0.5], ["Sn", "2d", "1/3", "2/3", 0.5]]}}, "notes_on_the_results": {"notes": ["The formation energy is relative to double hcp La, fcc Ir, tetragonal In and grey Sn.", "The relaxed crystal is itself among the listed phases, one built by analogy with a form of La₃IrIn₃Ge₂.", "No lower state came from starting with parallel spins."]}, "run_times": {"relaxation_and_ground_state": ["The learned potential PET-MAD, first guess at the structure, which DFT may not use (9 atoms): 14 s on 4 vCPUs (AMD EPYC).", "r²SCAN single point, 5 runs (9 atoms): from 13 s (200 k-points, light settings) to 44 s (539 k-points) on 4 vCPUs (AMD EPYC), summing to 2.3 min.", "r²SCAN relaxation (9 atoms, 200 k-points, 5 steps): 47 s on 4 vCPUs (AMD EPYC).", "r²SCAN single point with band energies (9 atoms, 225 k-points, bands at 108 k-points): 22 s on 16 vCPUs (AMD EPYC).", "r²SCAN single point with density of states (9 atoms, 112 k-points, 896-point k-mesh for the density of states): 25 s on 4 vCPUs (AMD EPYC).", "r²SCAN+SOC single point with density of states (9 atoms, 112 k-points, 896-point k-mesh for the density of states): 38 s on 16 vCPUs (AMD EPYC).", "Together these used 31 vCPU-minutes."]}}